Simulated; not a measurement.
{"formula": "Pd4Cu3Bi", "space_group": "P4/mmm", "property": "Bader charges", "method": {"name": "r²SCAN, with Bader's analysis of the density", "program": "our DFT code", "known_error": "In our tests on over 100 crystals, our DFT code's and VASP's mean charges of an element differed by 0.01 e in the median, and by about 0.3 e at most, in perchlorates, where our DFT code's match a calculation with all the electrons."}, "notes": ["A Bader charge is not an oxidation state: in a salt it's usually smaller, and in an alloy it also counts how the atoms share the space.", "Our own script averages the atoms' charges, and gives any maximum of the density on a bond between two like atoms of a non-metal or metalloid to those atoms.", "Electrons between the atoms, as in an electride, count as an atom's unless the density has a maximum there.", "The values leave out spin–orbit coupling."], "values": {"mean_charges_e": {"Pd": -0.3, "Cu": 0.22, "Bi": 0.54}, "mean_basin_volumes_Å3": {"Pd": 16.3, "Cu": 11.6, "Bi": 18.7}}, "structure": {"cell": {"a": 4.089, "c": 7.101}, "sites": [["Pd", "4i", 0, 0.5, 0.2289], ["Cu", "1a", 0, 0, 0], ["Cu", "1b", 0, 0, 0.5], ["Cu", "1c", 0.5, 0.5, 0], ["Bi", "1d", 0.5, 0.5, 0.5]], "relaxed_in": "r²SCAN", "starting_structure": "a calculated one from the Alexandria database"}, "ground_state": {"method": "r²SCAN", "program": "our DFT code", "energy_above_hull_meV_per_atom": 35, "magnetic_order": "none"}, "run_times": {"this_property": ["Our DFT code, r²SCAN single point with Bader charges (8 atoms, 720 k-points): 27 s on 4 vCPUs (AMD EPYC)."]}}